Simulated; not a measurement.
{"formula": "Ti5CrMn4", "space_group": "P4/mmm", "property": "plasma frequency and Fermi velocity", "method": {"name": "r²SCAN", "program": "The DFT code and BoltzTraP2 26.3.1", "known_error": "In our tests on 28 metals, its plasma frequencies missed the measured ones by 13% in the median and were mostly too high, most of all in the magnets Fe and FeSn, at 1.7 and 2.6 times the measured."}, "notes": ["BoltzTraP2 interpolated the bands from 3232 irreducible k-points. The sums over the Fermi surface are at 300 K, without spin–orbit coupling. The plasma frequency is Drude's, unscreened. All electrons are taken to have one mean free path λ, which isn't calculated. Correlations that make electrons heavier are left out.", "These are the figures of the magnetic order that is given, and can change much with that order.", "The remaining notes are on the crystal's structure and ground state.", "r²SCAN puts the magnetic metals Cr, Fe and Co too low in energy beside many of their compounds, so one that has been made can seem unstable, most of all where that element is among its competing phases.", "r²SCAN can give a metal moments that are too large, or that the real one lacks, and can choose the wrong order."], "values": {"plasma_frequency_eV": 3.4, "rms_fermi_velocity_1e5_m_per_s": 2.96, "resistivity_times_mean_free_path_1e-16_ohm_m2": 13.9, "lowest_plasma_frequency_eV": 2.31, "highest_plasma_frequency_eV": 3.84, "resistivity_times_mean_free_path_along_best_axis_1e-16_ohm_m2": 10.8, "resistivity_times_mean_free_path_along_worst_axis_1e-16_ohm_m2": 33.3, "spin_polarisation_of_current_percent": -24}, "structure": {"cell": {"a": 3.028, "c": 15.283}, "sites": [["Ti", "1a", 0, 0, 0], ["Ti", "2g", 0, 0, 0.2013], ["Ti", "2g", 0, 0, 0.3878], ["Cr", "1d", 0.5, 0.5, 0.5], ["Mn", "2h", 0.5, 0.5, 0.0984], ["Mn", "2h", 0.5, 0.5, 0.2982]], "relaxed_in": "r²SCAN", "starting_structure": "a calculated one from the Alexandria database"}, "ground_state": {"method": "r²SCAN", "program": "dft", "energy_above_hull_meV_per_atom": 13, "magnetic_order": "ferrimagnetic"}, "notes_on_the_results": {"notes": ["The plasma frequency is 3.84 eV in the ab plane and 2.31 along c, with a root mean square of 3.40.", "The resistivity times λ is 10.8 × 10⁻¹⁶ Ω m² in the ab plane and 33.3 along c, with a harmonic mean of 13.9.", "The mean plasma frequency is 2.09 eV for the majority spin and 2.69 eV for the minority spin, which add in squares. In these sums the two spins have 0.12 and 0.59 states per eV and atom, with root-mean-square velocities of 4.38 and 2.56 × 10⁵ m/s. With one relaxation time, the current's spin polarisation is 24%, in favour of the minority spin."]}, "run_times": {"this_property": ["r²SCAN single point with band energies, 2 runs (20 atoms, 324 k-points, spin-polarised): 4.3 min (bands at 40 k-points) and 5.7 min (bands at 84 k-points) on 4 vCPUs (Intel Xeon).", "r²SCAN single point with band energies, 22 runs (20 atoms, 324 k-points, spin-polarised): from 71 s (bands at 240 k-points) to 6.3 min (bands at 323 k-points) on 16 vCPUs (Intel Xeon), summing to 49 min.", "BoltzTraP2, band interpolation and Boltzmann transport, 5 runs (20 atoms, 31 bands): from 4 s (84 irreducible k-points) to 20 s (1,224 irreducible k-points) on 4 vCPUs (AMD EPYC), summing to 52 s.", "BoltzTraP2, band interpolation and Boltzmann transport (20 atoms, 31 bands, 3,232 irreducible k-points): 75 s on 32 vCPUs (Intel Xeon).", "Together these used 14 vCPU-hours."]}}